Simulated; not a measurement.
{"material": "amorphous Si₆₈Sr₂₇Al₅ oxynitride with 61% N", "family": "silicate glasses and oxynitrides", "design": {"base": "Si", "second": "Sr", "second_percent": 27, "third": "Al", "third_percent": 5, "fourth": null, "fourth_percent": 0, "nitrogen": 61}, "nominal_atomic_percent": {"Al": 2.17, "N": 34.55, "O": 22.09, "Si": 29.48, "Sr": 11.71}, "method": "One cell of this glass, which learned potentials quenched from the melt and DFT then relaxed. One cell's values scatter about the glass's. Springs kept the hot anions from pairing. So fast a quench leaves more disorder than a real glass has, and the composition may really crystallise or unmix. VASP then calculated the cells in r²SCAN+rVV10 at one k-point, without spin. A cell counts as relaxed if no force is over 0.15 eV/Å. A learned potential proposes how the ions follow a strain or a field, and directions in which it slides are pinned. That can leave one cell's modulus a fifth too high. The moduli are Voigt's averages, an upper bound. Neighbours are counted within 1.32 times the cation's usual distance to its three nearest anions, and their means are over the cations. The mean bond length averages each kind of bond's median. The formation energy is from the elements' crystals and molecules, whose runs had their own cutoff and k-meshes, with no correction. The electrons' responses are plain r²SCAN's. The spectrum is of independent electrons on a finer mesh, with the empty bands raised by HSE06's shift. Tauc's line is fitted where α is 30,000 to 200,000 per cm, and no gap is given where it ends well below the cells' lowest transitions. The index is at 633 nm, from ε∞ in a finite field, with that spectrum's dispersion.", "check_against_measurements": {"summary": "Against measurements on dense films and bulk glasses of oxides and oxynitrides, this method's mean error, and its root-mean-square error in a change, were: density 1% low and 5% (45 cases); Young's modulus 18% low and 21% (29 cases); index 1% high and 3% (34 cases); dielectric constant κ 3% low and 37% (76 cases); Tauc gap 13% low and 23% (31 cases, and 1 with no value). Over amorphous materials of all sorts, they were 1% high and 2% for 50 bond lengths, and 1% high and 13% for 53 coordination numbers. No formation energy or thermal conductivity was compared.", "properties": {"density": {"bar": "met", "least_change_taken_as_resolved": "12%"}, "Young's modulus": {"bar": "missed, with an error in a change of 21% (23% among films), against a bar of 11% and 64% for predicting no change", "least_change_taken_as_resolved": "26%"}, "refractive index": {"bar": "missed, with an error in a change of 4.1% among films, against a bar of 3.5% and 19% for predicting no change", "least_change_taken_as_resolved": "7%"}, "dielectric constant κ": {"bar": "missed, with an error in a change of 37% (45% among films), against a bar of 15% and 90% for predicting no change", "least_change_taken_as_resolved": "45%"}, "Tauc gap": {"bar": "missed, with an error in a change of 23%, against a bar of 9% and 39% for predicting no change", "least_change_taken_as_resolved": "26%"}, "mean bond length": {"bar": "missed, with an error in a change of 2.7% among films, against a bar of 2% and 22% for predicting no change", "least_change_taken_as_resolved": "4%"}, "mean coordination number": {"bar": "missed, with an error in a change of 13% (15% among films), against a bar of 10% and 69% for predicting no change", "least_change_taken_as_resolved": "17%"}}}, "atoms_in_the_cell": {"Al": 2, "N": 34, "O": 21, "Si": 29, "Sr": 11}, "density_g_per_cm3": 3.357, "youngs_modulus_gpa": 113.476, "mean_coordination": 4.643, "mean_bond_length_angstrom": 2.069, "formation_energy_ev_per_atom": -1.896, "bulk_modulus_gpa": 82.194, "shear_modulus_gpa": 44.679, "failures": [], "structure_from_the_learned_potential": {"cubic_cell_side_angstrom": 10.961, "positions_angstrom": {"Al": [[5.378, 5.975, 8.234], [7.062, 7.088, 5.8]], "N": [[3.167, 0.761, 6.689], [5.341, 7.529, 6.919], [0.482, 6.37, 5.345], [5.588, 6.974, 2.743], [8.583, 2.445, 3.349], [9.876, 5.158, 7.499], [9.241, 10.651, 4.212], [9.207, 10.259, 8.274], [3.844, 8.995, 8.913], [0.697, 4.84, 9.743], [7.082, 5.046, 8.074], [5.96, 0.927, 1.107], [4.99, 4.36, 6.987], [7.891, 9.722, 10.79], [6.278, 10.249, 8.381], [3.459, 5.984, 5.296], [3.691, 6.054, 9.322], [6.95, 10.961, 3.487], [7.988, 5.11, 3.109], [1.729, 5.144, 7.539], [10.043, 4.145, 4.814], [6.931, 8.551, 4.65], [10.816, 8.554, 7.038], [4.316, 1.105, 3.352], [4.971, 9.505, 2.381], [8.542, 8.726, 2.31], [0.617, 0.177, 2.721], [10.853, 9.343, 0.645], [0.57, 0.355, 5.517], [1.685, 7.484, 9.932], [7.53, 1.104, 9.803], [6.591, 2.006, 7.377], [8.821, 0.494, 1.405], [2.301, 7.865, 6.384]], "O": [[4.029, 7.871, 0.464], [8.727, 6.515, 5.474], [0.188, 2.726, 8.019], [4.312, 8.688, 4.74], [8.938, 5.486, 9.988], [2.816, 3.215, 2.252], [4.716, 1.66, 9.416], [2.608, 10.045, 1.044], [10.06, 3.851, 0.752], [6.028, 7.456, 9.292], [0.325, 8.841, 4.324], [10.73, 6.546, 0.673], [2.21, 2.356, 4.584], [7.51, 3.654, 5.621], [2.561, 7.847, 2.574], [4.442, 3.643, 4.38], [10.037, 7.942, 9.559], [5.614, 4.524, 2.083], [6.048, 5.671, 4.877], [8.357, 7.433, 7.899], [1.114, 0.865, 0.125]], "Si": [[5.404, 8.709, 8.388], [3.432, 7.721, 9.896], [1.025, 10.598, 1.211], [8.469, 3.882, 4.235], [9.163, 9.717, 1.085], [8.551, 5.818, 8.386], [3.469, 8.83, 1.744], [3.538, 2.547, 3.552], [6.097, 1.169, 8.752], [10.346, 5.146, 10.813], [2.053, 1.046, 5.556], [9.981, 5.501, 5.798], [0.269, 4.332, 8.111], [6.372, 5.542, 3.113], [8.433, 0.845, 3.127], [7.974, 9.521, 3.725], [3.915, 7.612, 5.87], [7.347, 0.375, 0.413], [0.197, 7.902, 10.699], [6.626, 3.676, 7.045], [1.969, 6.113, 6.146], [1.979, 5.896, 9.153], [0.653, 8.077, 5.738], [7.839, 10.394, 9.168], [5.501, 0.214, 2.577], [9.604, 8.611, 8.096], [0.019, 10.482, 4.139], [4.698, 4.836, 5.424], [5.502, 8.384, 3.615]], "Sr": [[10.012, 6.841, 3.092], [1.794, 9.937, 7.964], [7.505, 3.405, 1.217], [10.163, 1.767, 10.136], [5.395, 0.194, 5.716], [0.291, 2.738, 2.893], [3.454, 5.69, 2.071], [3.271, 2.844, 7.925], [9.403, 1.458, 6.4], [6.613, 7.745, 0.626], [3.559, 1.435, 0.573]]}}, "structure_relaxed_by_dft": {"cubic_cell_side_angstrom": 10.936, "positions_angstrom": {"Al": [[5.367, 5.953, 8.22], [7.046, 7.086, 5.801]], "N": [[3.166, 0.748, 6.676], [5.344, 7.503, 6.908], [0.483, 6.382, 5.342], [5.545, 6.946, 2.76], [8.578, 2.441, 3.356], [9.855, 5.161, 7.486], [9.225, 10.621, 4.193], [9.206, 10.246, 8.288], [3.843, 8.977, 8.882], [0.688, 4.826, 9.718], [7.066, 5.036, 8.052], [5.919, 0.911, 1.106], [4.98, 4.336, 6.972], [7.85, 9.675, 10.768], [6.272, 10.228, 8.344], [3.462, 5.984, 5.308], [3.692, 6.032, 9.301], [6.925, 0.018, 3.495], [7.964, 5.096, 3.091], [1.729, 5.13, 7.522], [10.041, 4.173, 4.784], [6.9, 8.547, 4.654], [10.783, 8.577, 7.005], [4.28, 1.103, 3.366], [4.957, 9.482, 2.389], [8.51, 8.691, 2.316], [0.628, 0.206, 2.696], [10.823, 9.314, 0.649], [0.551, 0.407, 5.486], [1.688, 7.454, 9.92], [7.503, 1.092, 9.788], [6.595, 1.99, 7.346], [8.778, 0.481, 1.406], [2.3, 7.866, 6.402]], "O": [[4.046, 7.853, 0.459], [8.708, 6.524, 5.458], [0.188, 2.708, 7.976], [4.293, 8.688, 4.752], [8.904, 5.477, 9.977], [2.789, 3.221, 2.247], [4.71, 1.661, 9.39], [2.601, 10.005, 1.044], [10.028, 3.81, 0.74], [6.019, 7.436, 9.287], [0.36, 8.851, 4.306], [10.702, 6.513, 0.681], [2.214, 2.405, 4.61], [7.529, 3.642, 5.621], [2.561, 7.794, 2.557], [4.453, 3.664, 4.336], [10.024, 7.897, 9.525], [5.61, 4.517, 2.033], [6.05, 5.656, 4.879], [8.329, 7.426, 7.869], [1.118, 0.816, 0.059]], "Si": [[5.405, 8.683, 8.368], [3.437, 7.705, 9.871], [1.023, 10.563, 1.196], [8.464, 3.885, 4.221], [9.125, 9.682, 1.087], [8.527, 5.812, 8.37], [3.474, 8.797, 1.744], [3.527, 2.559, 3.551], [6.093, 1.164, 8.727], [10.312, 5.117, 10.79], [2.049, 1.063, 5.547], [9.962, 5.513, 5.787], [0.269, 4.316, 8.085], [6.345, 5.52, 3.114], [8.409, 0.846, 3.121], [7.946, 9.502, 3.725], [3.907, 7.605, 5.881], [7.307, 0.354, 0.418], [0.199, 7.875, 10.68], [6.615, 3.666, 7.027], [1.968, 6.118, 6.138], [1.982, 5.875, 9.13], [0.67, 8.088, 5.724], [7.817, 10.358, 9.157], [5.468, 0.216, 2.583], [9.587, 8.594, 8.077], [0.03, 10.484, 4.116], [4.689, 4.832, 5.415], [5.478, 8.365, 3.621]], "Sr": [[9.977, 6.806, 3.096], [1.765, 9.958, 8.0], [7.496, 3.378, 1.206], [10.136, 1.688, 10.05], [5.408, 0.174, 5.73], [0.287, 2.756, 2.893], [3.453, 5.658, 1.992], [3.257, 2.831, 7.918], [9.322, 1.458, 6.343], [6.625, 7.648, 0.644], [3.534, 1.456, 0.555]]}}, "run_times": ["melt and quench on the learned potential PET-MAD-S 1.6 (with VASP's single points, to correct its pressure), 6 runs (97 to 102 atoms): 4,853 to 10,053 s each on 4 vCPUs (AMD EPYC, Intel Xeon).", "r²SCAN+rVV10 relaxation in VASP, 6 runs (97 to 102 atoms): 340 to 6,480 s each on 16 vCPUs (AMD EPYC).", "r²SCAN response to a field in VASP, 4 runs (97 to 99 atoms): 734 to 1,441 s each on 16 vCPUs (AMD EPYC, Intel Xeon).", "r²SCAN+rVV10 force constants in VASP, 4 runs (97 to 99 atoms): 425 to 797 s each on 16 vCPUs (AMD EPYC, Intel Xeon).", "r²SCAN+rVV10 elastic constants in VASP, 6 runs (97 to 102 atoms): 717 to 1,684 s each on 16 vCPUs (AMD EPYC, Intel Xeon).", "HSE06 levels in VASP, 4 runs (97 to 99 atoms): 137 to 174 s each on 16 vCPUs (AMD EPYC, Intel Xeon).", "r²SCAN optical spectrum in VASP, 4 runs (97 to 99 atoms): 447 to 709 s each on 16 vCPUs (AMD EPYC, Intel Xeon)."]}